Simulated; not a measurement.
{"formula": "Ni2GeO4", "space_group": "Fd-3m", "property": "pair of antisites", "of": {"defect": "Ge and Ni on each other's sites", "charge": 0}, "method": {"name": "r²SCAN+U (U = 2.4 eV on Ni) supercell, relaxed in a fixed cell", "program": "dft", "known_error": "It wasn't checked against measurement; in seven tests a larger cell changed it by up to 0.34 eV, and may change it by more where the two atoms aren't neighbours or leave their sites."}, "notes": ["Two nearby atoms of unlike elements, from among Ge and Ni, were exchanged in an antiferromagnetic supercell of 112 atoms that repeats every 11.7 Å, and all atoms were relaxed in the fixed cell.", "Only the neutral defect was calculated, though in a crystal with a gap a charged one may cost less.", "The remaining notes are on the crystal's structure and ground state.", "In our tests on oxides of divalent Mn or Ni, the gap in r²SCAN with a U was mostly too narrow, by up to 1.8 eV.", "r²SCAN+U can choose the wrong magnetic order, or give one to a crystal that really has none."], "caution": "Some of these results are doubtful; see the notes after them.", "values": {"energy_to_exchange_two_nearby_atoms_eV": 2.69}, "structure": {"origin_choice": 2, "cell": {"a": 8.239}, "sites": [["Ni", "16c", 0, 0, 0], ["Ge", "8b", 0.375, 0.375, 0.375], ["O", "32e", 0.2503, 0.2503, 0.2503]], "relaxed_in": "r²SCAN+U (U = 2.4 eV on Ni)", "starting_structure": "a calculated one from the Materials Project"}, "ground_state": {"method": "r²SCAN+U", "program": "dft", "energy_above_hull_meV_per_atom": 0, "magnetic_order": "antiferromagnetic"}, "notes_on_the_results": {"notes": ["The cheapest pair is Ge–Ni (3.42 Å), whose exchange takes 2.69 eV.", "The mean distance to the atoms that were nearest to each site goes from 1.78 to 1.97 Å with Ni on Ge's site (4 O, which end at 1.92 to 2.12 Å) and from 2.06 to 1.92 Å with Ge on Ni's site (6 O, which end at 1.79 to 1.95 Å).", "The exchanged atoms' moments: Ni +1.6 μB, against +1.7 on its own site. Each is counted in a sphere whose size follows the atom's shortest bond, so part of a change can come from that. The crystal's gap in r²SCAN+U is 2.82 eV, and the swap leaves 7.0 electrons in it, about 0.5 eV above the valence band (from 0.3 to 0.8 eV in this cell). Further filled levels lie up to about 0.1 eV above the valence band.", "With a U, electrons can settle in several states. Those beside the swap weren't fully searched, and no start moved an electron between atoms, so a lower state may have been missed.", "A learned potential (PET-OMat) gave DFT its first guesses, and found no other low minimum by pushing the atoms around this pair, leaving aside any in which it goes back. Also relaxed: another Ge–Ni (3.42 Å), 0.03 eV higher.", "The remaining notes are on the crystal's structure and ground state.", "Learned potentials relaxed some other structures of this formula and put them higher, and DFT didn't calculate them, so one may still be lower."]}, "run_times": {"this_property": ["The learned potential PET-OMat, relaxations of a supercell with an antisite pair (112 atoms, 2 defect positions): 73 s on 16 vCPUs (AMD EPYC).", "r²SCAN+U relaxation in a fixed cell, 3 runs (112 atoms, 2×2×2 k-mesh, spin-polarised): from 1.8 min (4 steps) to 3.0 min (5 steps) on 16 vCPUs (AMD EPYC), summing to 7.3 min.", "r²SCAN+U single point, 4 runs (112 atoms, spin-polarised): from 1.7 min (2×2×2 k-mesh) to 2.8 min (16 k-points) on 16 vCPUs (AMD EPYC), summing to 9.2 min.", "r²SCAN+U single point, 2 runs (28 atoms, spin-polarised): 20 s (32 k-points) and 21 s (64 k-points) on 4 vCPUs.", "Together these used 4.8 vCPU-hours.", "Its runs, timed or not, include those on the perfect crystal."]}}